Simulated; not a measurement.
{"formula": "V(SO4)2Cl", "space_group": "C2/m", "property": "relaxed structure and formation energy", "method": {"name": "r²SCAN+rVV10", "program": "dft", "known_error": "On layered crystals in our tests, it missed measured formation enthalpies by 0.08 eV per atom and volumes by 1.9% on average. Its competing phases and elements may have used any of our builds. Put on one zero, their energies agreed within 0.13 meV per atom in nine of ten, but about one magnetic run in fifty ended in another state."}, "notes": ["The hull is built from a list of measured and predicted phases of these elements, in the same method. Most of those were relaxed by a learned potential and then loosely by DFT, which in a few left the potential's cell as it was.", "In our tests the cohesive energies of 22 transition metals missed by 0.4 eV per atom on average, and a compound carries its elements' errors in proportion.", "A label such as O1 counts that element's sites, in the structure's order.", "Our list of phases has no other structure of this formula, so none was compared.", "Without a U, the gap in r²SCAN+rVV10 of a compound with moments on an open d shell can be several times too narrow.", "r²SCAN+rVV10 can choose the wrong magnetic order, or give one to a crystal that really has none."], "caution": "Some of these results are doubtful; see the notes after them.", "structure": {"cell": {"a": 7.964, "b": 5.137, "c": 9.395, "beta": 122.09}, "sites": [["V", "2a", 0, 0, 0], ["S", "4i", 0.4751, 0, 0.1917], ["Cl", "2c", 0, 0, 0.5], ["O", "4i", 0.2634, 0, 0.0443], ["O", "4i", 0.4962, 0, 0.351], ["O", "8j", 0.0704, 0.2664, 0.1663]], "relaxed_in": "r²SCAN+rVV10", "before_relaxation": {"source": "a calculated one from the Alexandria database", "space_group": "C2/m", "cell": {"a": 8.203, "b": 5.197, "c": 9.476, "beta": 109.05}, "sites": [["V", "2a", 0, 0, 0], ["S", "4i", 0.4188, 0, 0.1756], ["Cl", "2c", 0, 0, 0.5], ["O", "4i", 0.2493, 0, 0.0474], ["O", "4i", 0.4031, 0, 0.3208], ["O", "8j", 0.0175, 0.2679, 0.1498]]}}, "values": {"formation_energy_eV_per_atom": -1.462, "energy_above_hull_meV_per_atom": 111, "cohesive_energy_eV_per_atom": 4.39, "band_gap_eV": 0.53, "gap_is_direct": false, "least_direct_gap_eV": 0.68, "density_g_per_cm3": 2.84, "volume_Å3_per_atom": 13.57, "magnetic_order": "ferromagnetic", "kind_of_order_is_decided_in_this_method": false, "net_moment_μB_per_formula_unit": 2.0, "dimensions_of_bonding": 2, "is_polar": false, "nearest_neighbours_Å": {"S–O": 1.41, "V–O": 1.91, "Cl–O": 2.92}, "neighbours": {"V": "6 O (2 at 1.91 and 4 at 1.92 Å) [VO₆ octahedron]", "S": "4 O (1 at 1.41 and 3 at 1.51 Å)", "Cl": "4 O at 2.92 Å", "O1": "1 S at 1.51 Å and 1 V at 1.91 Å (S–O–V 140°)", "O2": "1 S at 1.41 Å", "O3": "1 S at 1.51 Å and 1 V at 1.92 Å (S–O–V 138°)"}, "lowest_mixture_of_other_formulas": [{"formula": "V(SO4)2", "space_group": "Pbca", "share_of_atoms": 0.917, "formation_energy_eV_per_atom": -1.697, "structure_is_from": "the Materials Project"}, {"formula": "Cl2", "space_group": "Cmce", "share_of_atoms": 0.083, "formation_energy_eV_per_atom": -0.207, "structure_is_from": "the Materials Project"}], "energy_above_that_mixture_meV_per_atom": 111}, "notes_on_the_results": {"notes": ["DFT reaches this structure both by itself and after a learned potential has taken the relaxation's first steps. No distortion of lower symmetry was looked for, except any that an order of spins or orbitals brings, so the crystal may be unstable against one.", "Another state ties with parallel spins, which are shown by convention.", "The crystal's relaxation moved far from the starting structure.", "Through its 6 O, V shares corners with 6 S. Through its 4 O, S shares corners with 3 V. That count leaves out Cl.", "The strongest bonds, judged by their lengths, form layers and single Cl atoms, and the shortest contact between those is O–O at 2.77 Å. That joins two of one kind of part, and not parts of different kinds.", "The formation energy is relative to bcc V, orthorhombic S₈, Cl₂ molecules and O₂ molecules.", "The magnetic order is undecided, since the lowest states are too close to rank with confidence.", "The band gap runs from the top of the valence bands at a point near k = (0, 0.5, 0) in the minority spin to the bottom of the conduction bands at the zone-boundary point k = (1, 0, −1) in the other. The least direct gap within one spin lies at a point near k = (0, 0.31, 0.5). Here k is in the reciprocal axes of the conventional cell."]}, "run_times": {"relaxation_and_ground_state": ["The learned potential PET-OMat, first guess at the structure, which DFT may not use (12 atoms): 12 s on 4 vCPUs (AMD EPYC).", "r²SCAN+rVV10 single point, 3 runs (12 atoms): from 9 s (108 k-points, light settings) to 19 s (64 k-points, spin-polarised) on 4 vCPUs (Intel Xeon), summing to 45 s.", "r²SCAN+rVV10 single point, 17 runs (spin-polarised): from 7 s (12 atoms, 120 k-points, light settings) to 28 s (24 atoms, 80 k-points, light settings) on 16 vCPUs (Intel Xeon), summing to 3.6 min.", "r²SCAN+rVV10 relaxation, 7 runs (spin-polarised): from 7 s (12 atoms, 64 k-points, 2 steps) to 36 s (24 atoms, 120 k-points, 6 steps) on 16 vCPUs, summing to 2.1 min.", "r²SCAN+rVV10 single point with band energies, 3 runs (12 atoms, 240 k-points, spin-polarised): from 13 s (bands at 32 k-points) to 30 s (bands at 235 k-points) on 16 vCPUs (Intel Xeon), summing to 59 s.", "Together these used 1.9 vCPU-hours."]}}